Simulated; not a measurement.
{"formula": "GeAsSe", "space_group": "C2/m", "property": "point defect", "of": {"defect": "interstitial H"}, "method": {"name": "DD-RSH-CAM supercell at one k-point, with the atoms held where r²SCAN+rVV10 left them after a search in PBEsol, and corrected for its size", "program": "VASP 6.6.1, with our DFT code for the band gap and the permittivities, our DFT code for the step to the valence-band top, and pydefect 0.10.1 for the correction", "known_error": "Hydrogen's levels were 0.13 eV from measured ones on average in eight semiconductors. Any check of this hybrid's levels against measurement, here or in the notes, used r²SCAN's step from the supercell's highest filled level to the valence-band top. None was repeated with the hybrid's own step, which is used here. That step is calculated in our DFT code, and is taken to be the same in VASP."}, "notes": ["Charges from +1 to −1 were calculated, in a supercell of 48 atoms whose images lie 10.2 Å apart. There, at one mean-value k-point, away from Γ, VASP relaxed 15 defect structures with PBEsol, and then, with r²SCAN+rVV10, the best at each charge that the defect held. A relaxation stops, often at its first step in the second functional, once it is predicted to gain under 4 meV more in the first or 8 meV in the second, and that gain is counted. One that runs out of steps may have up to 50 meV left. The size correction (after Kumagai and Oba) uses a static permittivity of 8.3 to 14.9 by axis.", "Only its likeliest places were calculated, so a lower one may have been missed. Only the nearest neighbours are listed, so longer bonds may be left out."], "caution": "Some of these results are doubtful; see the notes after them.", "values": {"host_band_gap_eV": 1.15, "stable_charges": [1, 0], "transition_levels": [{"charges": "+1/0", "above_valence_band_eV": null, "below_conduction_band_eV": null}]}, "structure": {"cell": {"a": 11.511, "b": 3.84, "c": 6.773, "beta": 93.78}, "sites": [["Ge", "4i", 0.0514, 0, 0.2916], ["As", "4i", 0.4003, 0, 0.9192], ["Se", "4i", 0.1454, 0, 0.6151]], "relaxed_in": "r²SCAN+rVV10", "starting_structure": "a calculated one from the Alexandria database"}, "ground_state": {"method": "r²SCAN+rVV10", "program": "our DFT code", "energy_above_hull_meV_per_atom": 59, "magnetic_order": "none"}, "notes_on_the_results": {"notes": ["VASP then ran DD-RSH-CAM on three of the defect's structures and on the perfect cell, with the atoms held. Those are the states that were stable in r²SCAN or might become so, and the hybrid hasn't tested any other charge. The valence-band top is the perfect cell's highest level, moved by DD-RSH-CAM's own step from its k-point to the true top, and the gap of 1.2 eV is DD-RSH-CAM's by our DFT code. The step from the perfect cell's highest filled level to the valence-band top is 0.10 eV, by two DD-RSH-CAM runs in our DFT code on r²SCAN+rVV10's structures: the perfect supercell at its one k-point, and the crystal's own cell on a k-mesh. Having only one k-point shifts that level, usually downwards through the exact exchange, and counting the step from it cancels that error. DD-RSH-CAM's share of exact exchange falls from 100% at short range to 10% at long range, which is the inverse of the crystal's electronic permittivity, and is half way between at 0.4 Å.", "A carrier is widely spread in the hybrid. In so small a cell its exchange with itself and the size correction then make its level too deep, so that isn't settled.", "As the Fermi level rises through the gap, the defect's charge goes from +1 to 0. (+1/0) isn't settled, and came out 0.89 eV above the valence-band top and 0.26 eV below the conduction-band bottom. No negative state was found to be stable in the gap (though the crossing (0/−1) lies only 0.02 eV inside the conduction band).", "Counting from the valence-band top, the study from r²SCAN+rVV10's energies, in HSE06's gap of 1.1 eV, has (+1/−1) at 0.94 eV. That puts (+1/−1) 0.14 eV below HSE06's conduction-band bottom.", "At a charge of +1, it has 1 Se at 1.62 Å. At a charge of 0, with one unpaired electron, it has 1 Se at 1.62 Å.", "At a charge of 0 a carrier has a wide orbital, which in so small a cell gains up to 0.17 eV too much by exchange with itself, so it may be bound that much less.", "The remaining notes are on the crystal's structure and ground state.", "The crystal lies 59 meV per atom above another structure of this formula, a measured one (COD 1524563) in space group Pnna.", "At its size, the gap in r²SCAN+rVV10 is typically 20 to 40% too narrow, by our tests, and can be under half the real one."]}, "run_times": {"this_property": ["Our DFT code, r²SCAN DFPT permittivity and Born charges with their ground state (6 atoms, 288 k-points, further k-points of its own for the field's response): 52 s on 16 vCPUs (AMD EPYC).", "Our DFT code, RPA@r²SCAN dielectric matrix at one q-point with its ground state (6 atoms, 4 k-points, 1,341 empty bands, 150 eV screening cutoff): 24 s on 16 vCPUs (AMD EPYC).", "Our DFT code, DD-RSH-CAM single point (6 atoms, 108 k-points): 51 s on 16 vCPUs (AMD EPYC).", "Our DFT code, DD-RSH-CAM's screened stand-in single point with band energies (6 atoms, 108 k-points, bands at 6 k-points): 1.9 min on 16 vCPUs (AMD EPYC).", "Our DFT code, r²SCAN single point, 2 runs (6 atoms): 5 s (60 k-points) and 12 s (288 k-points) on 4 vCPUs (AMD EPYC).", "Our DFT code, r²SCAN single point with band energies (6 atoms, 162 k-points, bands at 235 k-points): 8 s on 16 vCPUs (AMD EPYC).", "Our DFT code, r²SCAN single point with band energies, 3 runs (6 atoms): from 8 s (162 k-points, bands at 15 k-points) to 12 s (162 k-points, bands at 50 k-points) on 4 vCPUs (AMD EPYC), summing to 30 s.", "Our DFT code, HSE06 single point with band energies (6 atoms, 108 k-points, bands at 6 k-points): 99 s on 16 vCPUs (AMD EPYC).", "Our DFT code, r²SCAN DFPT Γ-point phonons, permittivity and Born charges with their ground state (6 atoms, 288 k-points, further k-points of its own for the field's response): 87 s on 16 vCPUs (AMD EPYC).", "pydefect, finite-size charge corrections, 17 runs: 2 to 3 s each on 4 vCPUs (AMD EPYC), summing to 49 s.", "Our DFT code, DD-RSH-CAM single point of the perfect supercell for the step to the valence-band top (48 atoms, 1 k-point): 31 s on 16 vCPUs (Intel Xeon).", "Our DFT code, DD-RSH-CAM single point with band edges for the step to the valence-band top (6 atoms, 140 k-points): 22 s on 16 vCPUs (Intel Xeon).", "Its runs, timed or not, include those on the perfect crystal, and the semilocal search for the defect's structures."]}}